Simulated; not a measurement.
{"formula": "Nb2CoAu", "space_group": "P4/mmm", "property": "Bader charges", "method": {"name": "r²SCAN, with Bader's analysis of the density", "program": "our DFT code", "known_error": "In our tests on over 100 crystals, our DFT code's and VASP's mean charges of an element differed by 0.01 e in the median, and by about 0.3 e at most, in perchlorates, where our DFT code's match a calculation with all the electrons."}, "notes": ["A Bader charge is not an oxidation state: in a salt it's usually smaller, and in an alloy it also counts how the atoms share the space.", "Our own script averages the atoms' charges, and gives any maximum of the density on a bond between two like atoms of a non-metal or metalloid to those atoms.", "Electrons between the atoms, as in an electride, count as an atom's unless the density has a maximum there.", "The values leave out spin–orbit coupling.", "The remaining notes are on the crystal's structure and ground state.", "r²SCAN puts the magnetic metals Cr, Fe and Co too low in energy beside many of their compounds, so one that has been made can seem unstable, most of all where that element is among its competing phases.", "r²SCAN can give a metal moments that are too large, or that the real one lacks, and can choose the wrong order."], "values": {"mean_charges_e": {"Nb": 0.82, "Co": -0.75, "Au": -0.9}, "mean_basin_volumes_Å3": {"Nb": 14.6, "Co": 13.9, "Au": 20.2}}, "structure": {"cell": {"a": 2.803, "c": 8.059}, "sites": [["Nb", "2g", 0, 0, 0.2206], ["Co", "1c", 0.5, 0.5, 0], ["Au", "1d", 0.5, 0.5, 0.5]], "relaxed_in": "r²SCAN", "starting_structure": "a calculated one from the Alexandria database"}, "ground_state": {"method": "r²SCAN", "program": "our DFT code", "energy_above_hull_meV_per_atom": 27, "magnetic_order": "antiferromagnetic"}, "run_times": {"this_property": ["Our DFT code, r²SCAN single point with Bader charges (8 atoms, 2,048 k-points, spin-polarised): 43 s on 16 vCPUs (AMD EPYC)."]}}